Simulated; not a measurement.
{"formula": "SeF4", "space_group": "P2_12_12_1", "property": "Bader charges", "method": {"name": "r²SCAN+rVV10, with Bader's analysis of the density", "program": "our DFT code", "known_error": "In our tests on over 100 crystals, our DFT code's and VASP's mean charges of an element differed by 0.01 e in the median, and by about 0.3 e at most, in perchlorates, where our DFT code's match a calculation with all the electrons."}, "notes": ["Sites are numbered by element in the order of the structure's list, and are given only where an element's atoms differ by 0.05 e or more.", "A Bader charge is not an oxidation state: in a salt it's usually smaller, and in an alloy it also counts how the atoms share the space.", "Our own script averages the atoms' charges, and gives any maximum of the density on a bond between two like atoms of a non-metal or metalloid to those atoms.", "The remaining notes are on the crystal's structure and ground state.", "In a crystal of molecules, the gap in r²SCAN+rVV10 was typically 35 to 45% narrower than by G₀W₀ in our tests."], "values": {"mean_charges_e": {"Se": 2.49, "F": -0.62}, "charges_of_unlike_sites_e": {"F1": -0.66, "F2": -0.59, "F3": -0.65, "F4": -0.59}, "mean_basin_volumes_Å3": {"Se": 12.2, "F": 15.0}}, "structure": {"cell": {"a": 4.683, "b": 5.396, "c": 11.505}, "sites": [["Se", "4a", 0.1628, 0.0894, 0.125], ["F", "4a", 0.0266, 0.801, 0.1902], ["F", "4a", 0.0601, 0.9328, 0.72], ["F", "4a", 0.1417, 0.6502, 0.5603], ["F", "4a", 0.1822, 0.0932, 0.5225]], "relaxed_in": "r²SCAN+rVV10", "starting_structure": "a calculated one from the Materials Project"}, "ground_state": {"method": "r²SCAN+rVV10", "program": "our DFT code", "energy_above_hull_meV_per_atom": 0, "magnetic_order": "none"}, "run_times": {"this_property": ["Our DFT code, r²SCAN+rVV10 single point with Bader charges (20 atoms, 144 k-points): 20 s on 16 vCPUs (AMD EPYC)."]}}